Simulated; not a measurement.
{"formula": "Na2Cd2F7", "space_group": "Cmmm", "property": "band gap", "method": {"name": "HSE06, without phonons or spin–orbit coupling", "program": "dft", "known_error": "In our tests HSE06 and r²SCAN disagreed on which magnets are half-metals, as on Co₂MnSi and Co₂FeSi, and we have no test of one spin's gap against measurement."}, "notes": ["HSE06 exaggerates a metal's splitting of the spins, and can make a half-metal of one that really has no such gap, or no moments.", "The calculation keeps the crystal's symmetry, so it could miss a gap that needs orbitals or charges to order, or atoms to pair.", "The remaining notes are on the crystal's structure and ground state.", "r²SCAN can give a metal moments that are too large, or that the real one lacks, and can choose the wrong order."], "caution": "The crystal's structure or ground state is in some doubt; see the notes after the results.", "values": {"band_gap_eV": 0.0, "gap_of_one_spin_eV": 6.54, "sizes_of_the_largest_moments_within_atomic_spheres_μB": {"F": 0.15}}, "structure": {"cell": {"a": 7.189, "b": 7.913, "c": 5.517}, "sites": [["Na", "4g", 0.2347, 0, 0], ["Cd", "4j", 0, 0.2268, 0.5], ["F", "2c", 0.5, 0, 0.5], ["F", "4k", 0, 0, 0.2601], ["F", "8m", 0.25, 0.25, 0.2515]], "relaxed_in": "r²SCAN", "starting_structure": "a calculated one from the Alexandria database"}, "ground_state": {"method": "r²SCAN", "program": "dft", "energy_above_hull_meV_per_atom": 81, "band_gap_eV": 0.0, "magnetic_order": "ferromagnetic", "kind_of_order_is_decided_in_this_method": false}, "notes_on_the_results": {"notes": ["It is a half-metal in HSE06: the majority spin has a gap of 6.54 eV, with the Fermi level about 0.7 eV above the gap's lower edge.", "In r²SCAN it is a half-metal too.", "The remaining notes are on the crystal's structure and ground state.", "The crystal's carriers and moments are those of holes in its anions' p bands. A functional without exact exchange spreads such holes too far, and so can a hybrid on the same symmetric structure. A real crystal would probably trap them, on single anions or in bonds between two, and not be a magnetic metal."]}, "run_times": {"this_property": ["HSE06 single point with band energies (11 atoms, 108 k-points, bands at 9 k-points, spin-polarised): 2.3 min on 16 vCPUs (Intel Xeon)."]}}